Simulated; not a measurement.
{"step": "CH3Cl* → CH3* + Cl*", "face": "δ-Ni₂Si(100)", "about": "Part of a network of reactions for the thermal atomic layer deposition of Ni2Si on itself. The slab was cut from the crystal at rev-vdW-DF2's lattice (a = 5.016, b = 3.715, c = 7.040 Å), and is 6.9 Å thick, with its lowest 44% of atoms held and Ni outermost. In rev-vdW-DF2 it had the lowest surface energy, by only 1 to 3%, of 57 endings of 9 low-index faces that aren't polar, each in its smallest cell, at chemical potentials midway between those of the film's equilibria with its two neighbouring solids. In rev-vdW-DF2's tests of this slab with Cl, CO and an adatom, a finer k-mesh than the energies' moved an energy of adsorption by up to 0.007 eV (0.5%), a wider cell (where the site was the same) by 0.009 eV (0.7%), and more held layers by 0.07 eV (5.0%), where the percentages are of those energies' mean size. The film is taken to be this form of the crystal, though it may grow in another, or be amorphous.", "method": "Plane-wave PAW DFT in our DFT code. rev-vdW-DF2 made the structures and vibrations, from starts that learned potentials proposed, and r²SCAN+rVV10, optB88-vdW and RPBE are single points on those structures. optB88-vdW is close kin to rev-vdW-DF2, so their agreement shows little, and RPBE has no dispersion, so it binds large fragments too weakly. A star marks what is adsorbed. Each fragment is alone in its cell on a clean face, where a film that grows is crowded and rough. Energies are electronic, with no zero-point energy unless they say so. The slab is Ni48Si24, with its lowest 32 atoms held, in a cell of 1.05 nm² by 25 Å, with a dipole correction. Its k-mesh is 2×2 shifted for structures and 3×3 for energies, which are extrapolated from a Gaussian smearing of 0.2 eV. Each energy had a search for lower electronic states. rev-vdW-DF2's also tested for a magnet, and the other methods have spin only where it found one. Wavenumbers are with the slab held still, so by the reduced mass the stretch of a bond to one of its atoms is too low, by up to about half where that atom is much the lighter. Reactants and products are each at their lowest found, and apart, from runs that aren't among those timed here. Free molecules and solids were relaxed in rev-vdW-DF2 too, in cells and meshes of their own, and each method has one cutoff for them and the slab. Atoms count as bonded within 1.22 times the sum of their covalent radii plus 0.1 Å, and hollows of different stacking aren't told apart.", "search": "The learned potential PET-MAD began 18 scans and 40 guesses with the bonds half made, and refined the lowest, which it also tried at 24 other places. Another learned potential climbed from 32 copies of the lowest tops. DFT tried 2 of the lowest paths, and a lower one may exist. Moves between sites and conformers are taken to be faster than the step. One calculator jumped between all these structures, which is the likely cause of any warning on its trajectory's energy.", "known_errors": ["Against 15 barriers of small molecules on Ru, Rh, Ir and NiAl, derived from measurements (three are those of functionals that match molecular beams, one of them RPBE), the mean absolute error was 0.41 eV (46% of the mean size) in rev-vdW-DF2, 0.50 (55%) in r²SCAN+rVV10, 0.35 (39%) in optB88-vdW and 0.16 (18%) in RPBE. On average rev-vdW-DF2 put the 7 from the gas 0.56 eV (77%) too low, the 5 splittings on the surface 0.29 eV (31%) too low and the 3 recombinations 0.28 eV (22%) too high. In rev-vdW-DF2, 29 differences between them of over 0.2 eV (0.87 on average) were 58% off, and 86% had the right sign. So rev-vdW-DF2 missed our pass mark (0.2 eV and 25%, with differences under 50% off and 85% right in sign). RPBE met it. Trends between faces are barely tested. No measured case had a halogen, a precursor or a large ligand, or was on Mo or a silicide.", "A random 162 steps were searched again on PET-MAD alone, about three times as hard and from another seed. In rev-vdW-DF2 its top was over 0.1 eV lower (about 14% of a typical barrier) in 24, and that much higher in 11. Only 10 of the lower ones were converged saddles that lead to the products, and those were at most 0.5 eV lower.", "As a test of the program alone, VASP made r²SCAN+rVV10 single points on the same structures for 1099 steps of smaller fragments without spin. Its barriers differed from our DFT code's by a mean 0.004 eV (0.6% of their mean size), and by at most 0.03."], "outcome": "The top is a saddle that was converged on DFT's forces, with a negative curvature along its mode. DFT relaxations from its two sides gave the structures before and after it. Those could stop at 0.05 eV/Å, so either may be a shelf and no true minimum.", "top_above_the_reactants_eV": {"rev-vdW-DF2": 0.7, "r²SCAN+rVV10": 0.72, "optB88-vdW": 0.73, "RPBE": 0.87, "range": "0.17 eV, 23% of their mean size (0.03 eV without RPBE)"}, "top_above_the_free_molecule_eV": {"rev-vdW-DF2": -0.07, "r²SCAN+rVV10": -0.19, "optB88-vdW": -0.07, "RPBE": 0.63, "range": "0.82 eV, 342% of their mean size (0.12 eV without RPBE)", "signs": "differ, but only by RPBE's"}, "reaction_energy_eV": {"rev-vdW-DF2": -1.08, "r²SCAN+rVV10": -1.26, "optB88-vdW": -1.03, "RPBE": -0.85, "range": "0.41 eV, 39% of their mean size (0.23 eV without RPBE)", "signs": "agree"}, "rates": {"about": "By transition-state theory, at kT/h over the highest in free energy of the top and the two sides, with no tunnelling, diffusion or count of equivalent paths. Where two fragments meet, a constant is per site, and is to be multiplied by both coverages. The adsorbate's atoms vibrate harmonically on a rigid slab, with imaginary modes and those under 50 cm⁻¹ raised to that, which understates the entropy of what is loosely bound.", "°C": [200, 300, 400], "forward": {"rev-vdW-DF2_zero_point_change_to_the_top_eV": -0.09, "rev-vdW-DF2_prefactor_over_the_top_at_300_°C_per_s": "1.0e+12", "log10_rate_constant_per_s": {"rev-vdW-DF2": [5.5, 6.7, 7.5], "r²SCAN+rVV10": [5.3, 6.5, 7.4], "optB88-vdW": [5.2, 6.4, 7.3], "RPBE": [3.7, 5.2, 6.3], "range": [1.8, 1.5, 1.2], "range_without_RPBE": [0.3, 0.3, 0.2]}}, "backward": {"rev-vdW-DF2_zero_point_change_to_the_top_eV": -0.03, "rev-vdW-DF2_prefactor_over_the_top_at_300_°C_per_s": "2.1e+13", "log10_rate_constant_per_s": {"rev-vdW-DF2": [-5.3, -2.0, 0.3], "r²SCAN+rVV10": [-7.5, -3.8, -1.2], "optB88-vdW": [-5.1, -1.8, 0.5], "RPBE": [-4.6, -1.5, 0.8], "range": [2.9, 2.3, 2.0], "range_without_RPBE": [2.4, 2.0, 1.7]}}, "from_the_gas": {"about": "Of an ideal gas that is trapped at every collision, and then either leaves or takes this step, on 15 sites a nm².", "collisions_per_site_and_s_at_10_Pa": [11000.0, 10000.0, 9500.0], "log10_chance_per_collision": {"rev-vdW-DF2": [-2.0, -2.1, -2.1], "r²SCAN+rVV10": [-0.9, -1.1, -1.3], "optB88-vdW": [-2.1, -2.1, -2.1], "RPBE": [-9.5, -8.3, -7.4], "range": [8.6, 7.2, 6.1], "range_without_RPBE": [1.2, 1.0, 0.8]}}}, "in_rev-vdW-DF2": {"apart": {"CH3Cl*": "Cl to 1 Ni", "CH3*": "C to 1 Ni and 1 Si; H to 1 Ni", "Cl*": "Cl to 2 Ni"}, "along_the_path": {"before": {"eV_against_the_top_on_the_structures_mesh": -0.67, "parting_C1–Cl5_Å": 1.81, "bonded": "Cl to 1 Ni"}, "top": {"eV_against_the_top_on_the_structures_mesh": 0.0, "parting_C1–Cl5_Å": 2.33, "bonded": "C to 1 Ni; H to 1 Ni; Cl to 1 Ni"}, "after": {"eV_against_the_top_on_the_structures_mesh": -1.23, "parting_C1–Cl5_Å": 3.84, "bonded": "C to 1 Ni; Cl to 1 Ni"}}, "at_the_top": {"bonds_to_the_slab_Å": {"C1–Ni(s)": [2.17], "H3–Ni(s)": [1.81], "Cl5–Ni(s)": [2.2]}, "own_bonds_Å": {"C1–H2": 1.09, "C1–H3": 1.11, "C1–H4": 1.09}, "bader_charge_e": -0.24, "bader_charges_e": {"C1": -0.14, "H2": 0.1, "H3": 0.08, "H4": 0.08, "Cl5": -0.37}, "work_function_eV": {"clean": 4.95, "with_it": 4.86}, "d_band_centre_of_the_bonded_atoms_when_clean_eV": -1.34, "largest_move_of_a_slab_atom_Å": 0.27, "wavenumbers_cm-1": "425i 63 97 114 223 240 274 627 779 858 1294 1363 2802 3086 3182", "structure_Å": "C1 0.00 0.00 2.08; H2 0.68 0.83 1.91; H3 -0.72 -0.43 1.35; H4 0.07 -0.54 3.02; Cl5 -1.76 1.52 2.24; Ni(s) 0.54 -0.62 0.06; Ni(s) -2.11 1.89 0.10"}}, "notes": ["No barrier was sought between the gas and its adsorbed state."], "run_times": ["a search for a fragment's poses with the learned potential PET-MAD (77 atoms): 196 s on 16 vCPUs (AMD EPYC).", "a search for a step's saddles with the learned potential PET-MAD (77 atoms): 1,118 s on 16 vCPUs (AMD EPYC).", "rev-vdW-DF2 search for a saddle and its ends in our DFT code, with the learned potential PET-MAD choosing the steps, 2 runs (77 atoms): 514 to 569 s each on 16 vCPUs (AMD EPYC).", "rev-vdW-DF2 relaxation of a slab in our DFT code (72 atoms): 23 s on 16 vCPUs (AMD EPYC).", "rev-vdW-DF2 single point on a slab in our DFT code, with a search for lower electronic states, 3 runs (72 to 77 atoms): 17 to 218 s each on 16 vCPUs (AMD EPYC).", "r²SCAN+rVV10 single point on a slab in our DFT code, with a search for lower electronic states, 2 runs (72 to 77 atoms): 100 to 187 s each on 16 vCPUs (AMD EPYC).", "optB88-vdW single point on a slab in our DFT code, with a search for lower electronic states, 2 runs (72 to 77 atoms): 37 to 55 s each on 16 vCPUs (AMD EPYC).", "RPBE single point on a slab in our DFT code, with a search for lower electronic states, 2 runs (72 to 77 atoms): 30 to 33 s each on 16 vCPUs (AMD EPYC).", "searches for saddles and their ends with a learned potential, and not DFT (77 atoms): 16 s on one shared H100.", "rev-vdW-DF2 force constants of an adsorbate by finite differences in our DFT code (77 atoms): 413 s on 16 vCPUs (AMD EPYC)."]}